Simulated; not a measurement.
{"formula": "AgCu2ThCl8", "space_group": "P-1", "property": "effective masses", "method": {"name": "r²SCAN+rVV10 without spin–orbit coupling or phonons, as the bare bands' conductivity masses, averaged over each edge's carriers at 300 K", "program": "The DFT code and BoltzTraP2 26.3.1"}, "notes": ["A carrier's mass is the harmonic mean over directions.", "The distance to the next band is the least at one k-point, among the states within 0.1 eV of the edge.", "The moments are held in their order, which a real crystal may have lost at 300 K. Another order, even of nearly the same energy, can halve or double a heavy mass.", "Values are capped at 50 mₑ. A heavier mass is only rough, and the interpolation's noise can make it far too light.", "In reality an actinide's 5f bands are much changed by spin–orbit coupling and by correlation, which are left out, so the figures for any edge that is made of them are only a rough guide.", "The remaining notes are on the crystal's structure and ground state.", "r²SCAN binds monovalent Cu in halides too weakly against divalent Cu and the metal, by 0.3 to 0.5 eV for each Cu atom in our tests against measurement. So it makes the real CuCl, CuBr and CuI unstable, and halides with less Cu too stable.", "Without a U, the gap in r²SCAN+rVV10 of a compound with moments on an open d shell can be several times too narrow.", "r²SCAN+rVV10 can choose the wrong magnetic order, or give one to a crystal that really has none."], "caution": "Some of these results are doubtful; see the notes after them.", "values": {"electron_mass_mₑ": 15, "electron_masses_by_direction_mₑ": {"at 9° from b": 7.8, "at 16° from [101]": 17, "at 17° from [10−1]": "over 50"}, "electron_density_of_states_mass_mₑ": 9.0, "effective_density_of_conduction_states_at_300_K_per_cm3": 6.7e+20, "distance_to_the_next_conduction_band_of_its_spin_eV": 2.84, "hole_mass_mₑ": 18, "hole_masses_by_direction_mₑ": {"at 12° from [1−11]": 9.8, "at 20° from [111]": 23, "at 4° from [10−1]": 50}, "hole_density_of_states_mass_mₑ": 8.2, "effective_density_of_valence_states_at_300_K_per_cm3": 5.9e+20, "distance_to_the_next_valence_band_of_its_spin_eV": 0.04}, "structure": {"cell": {"a": 6.215, "b": 6.68, "c": 8.033, "alpha": 72.15, "beta": 89.07, "gamma": 72.85}, "sites": [["Ag", "1a", 0, 0, 0], ["Cu", "2i", 0.4274, 0.3738, 0.1645], ["Th", "1b", 0, 0, 0.5], ["Cl", "2i", 0.089, 0.2335, 0.6907], ["Cl", "2i", 0.094, 0.2692, 0.1926], ["Cl", "2i", 0.4333, 0.7416, 0.5497], ["Cl", "2i", 0.43, 0.7295, 0.0653]], "relaxed_in": "r²SCAN+rVV10", "starting_structure": "a calculated one from the Alexandria database"}, "ground_state": {"method": "r²SCAN+rVV10", "program": "dft", "energy_above_hull_meV_per_atom": 64, "magnetic_order": "antiferromagnetic"}, "notes_on_the_results": {"notes": ["Electrons: 7.76 mₑ at 9° from b, 16.7 at 16° from [101] and 190 at 17° from [10−1], with a harmonic mean of 15.5. Their density-of-states mass, with all bands and valleys, is 8.97 mₑ. At the edge's own wavevector, the next band of its spin lies 2.93 eV higher. Among the states within 0.1 eV of the edge, that vertical distance falls to about 2.84 eV.", "The gap of these bands, 0.43 eV, is well under HSE06's, 0.98, but HSE06 can overstate the gaps of such compounds, so either may be the nearer.", "The magnetic cell is twice as large as the crystal's primitive cell. That folds the bands, so the next band can be the same one, brought from another wavevector.", "The remaining notes are on the crystal's structure and ground state.", "The crystal's relaxation moved far from the starting structure."], "on_the_method": {"known_error": "We have no test on magnets or on bands as narrow as its electrons' and holes', whose masses depend strongly on the functional, and whose real carriers often hop as small polarons."}}, "run_times": {"this_property": ["r²SCAN+rVV10 single point with band energies, 6 runs (24 atoms, 72 k-points, spin-polarised): from 1.9 min (bands at 50 k-points) to 3.3 min (bands at 160 k-points) on 16 vCPUs (Intel Xeon), summing to 17 min.", "BoltzTraP2, band interpolation and Boltzmann transport (24 atoms, 16 bands, 162 irreducible k-points): 5 s on 4 vCPUs (AMD EPYC).", "Together these used 4.6 vCPU-hours."]}}